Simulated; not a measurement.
{"material": "amorphous SiO₂/largely crystalline HfO₂ with an oxide layer of 50% Al and 50% Tc", "family": "dipole layers between amorphous silica and largely crystalline hafnia", "design": {"dopant": "Tc", "codopant": "Al", "share": 50}, "added_cations_1e14_per_cm2": {"Al": 3.63, "Tc": 3.63}, "method": "Learned potentials made this structure. NEP89 quenched the two films, and PET-MAD relaxed them, and then, with every mass set to 25 u, melted the middle of the stack at 5000 K, held it at 3200 K for 4.5 ps, cooled it to 1400 K in 9 ps and then to 100 K, and relaxed it. r²SCAN at 500 eV (PAW, Γ point, dipole correction) then relaxed it for up to 12 steps, towards 0.12 eV/Å. Atoms tagged 0 stayed where the potentials put them, and those tagged 2 moved as one body. The undoped stacks' and crystalline oxides' values were calculated beforehand in the DFT code, with the same PAW files. A threshold shift is the vacuum step of a blank, which is the same stack with a layer of HfO₂, less this stack's. In trials with Tc alone, no chain of bonds joined the silica to the hafnia in 8 of 11 cells. The shift of such a cell is that of two separate faces with the oxide between them, and not of a bonded gate stack.", "check_against_measurements": "This method missed its check: for six elements, differences between mean shifts were 0.32 V off, where 0.25 was allowed and predicting no change gives 0.44. That supports a large change's direction, and not its size. The other quantities are unchecked. Measured with Al alone, in other stacks: +40 mV for each 10¹⁴/cm² (Suarez-Segovia et al., IEEE Electron Device Letters), and +0.12 V for 0.56 nm of its oxide (Zheng et al., IEEE Transactions on Electron Devices, 2022). No measured shift was compared for Tc.", "limits": "There is no silicon channel, gate metal or fixed charge, and the layer was put at the interface by hand. The potentials have no explicit long-range electrostatics. PET-MAD's energies favour large dipoles more than r²SCAN's do, so it probably exaggerates differences between layers. The slab's free faces can set its gap. The melt's height is fixed by an assumed volume for each oxide, which the added thickness mostly repeats.", "note": "This is one small glass. Its step scatters from glass to glass by 0.6 to 1.2 V, depending on the layer, so only the mean of many is a prediction. A state's shares are as the DFT code divides it among the atoms, and another division would give other shares.", "zero_of_the_shifts": "The blank only adds HfO₂ to HfO₂, which should shift nothing, yet its vacuum step lies 0.26 ± 0.05 V from that of the stack with no layer, for an unknown cause. So the zero of these shifts is unsure by about that much, and those from the blank were mostly more negative than the measured ones.", "left_out_of_the_mean_because": "the gap was under 0.2 eV", "r2SCAN": {"vacuum_step_hafnia_less_silica_eV": -0.495, "slab_gap_eV": 0.009, "highest_filled_state_shares": {"Si": 0.02, "O": 0.43, "Hf": 0.0, "Al": 0.0, "Tc": 0.54}, "lowest_empty_state_shares": {"Si": 0.0, "O": 0.93, "Hf": 0.03, "Al": 0.0, "Tc": 0.03}, "threshold_shift_V": -1.37, "largest_force_left_eV_per_angstrom": 0.113, "dopants": {"Al": {"effective_coordination_number": 3.87, "oxygen_bond_angstrom": 1.757, "share_of_its_oxygens_on_Si": 0.36, "share_of_its_oxygens_on_Hf": 0.5}, "Tc": {"effective_coordination_number": 3.84, "oxygen_bond_angstrom": 1.74, "share_of_its_oxygens_on_Si": 0.19, "share_of_its_oxygens_on_Hf": 0.38}}, "Si_O_Si_bridges": 43, "oxygens_on_one_Si": 10, "O_O_bonds": 0}, "structure_from_the_learned_potentials": {"cell_angstrom": [10.5, 10.5, 31.0], "elements": "Si O O O O Si O Si O O O O O O O O Si O O O O Si Si O Si Si Si Si O O O O O O O O O Si O O O Si Si O O O Si O Si Si Si Si O O Si O O O O O O O Si Si O O Si Si O Si O O O O O O O Hf O O O O O O Hf Hf Hf Hf Hf Hf Hf O O Hf Hf Hf Hf Hf Hf Hf Hf Hf Hf O O O O O Hf O O O Hf O O Hf O O O O O O O O O O O O O Hf O O Hf O O O O O Hf O O O O O Al Tc O O Al O O Tc O O O O Al Tc O O O O Tc O O O O O Al O O O", "tags": "0000011001100101111111111000100010000001101111100111010010010100111111102211121211121211122221211111122122122111212211122212221222112222111221121111111111111111111111111111", "positions_angstrom": [[9.438, 1.567, 7.632], [3.667, 6.087, 7.792], [10.252, 8.343, 6.012], [7.912, 2.169, 7.785], [0.241, 3.894, 8.914], [0.348, 9.028, 11.982], [1.448, 4.316, 17.436], [0.986, 3.529, 7.54], [6.335, 0.138, 7.547], [6.241, 5.845, 12.237], [4.57, 1.128, 11.486], [3.45, 8.221, 9.315], [4.907, 9.695, 5.655], [1.578, 2.221, 10.915], [9.073, 8.654, 8.511], [2.876, 1.809, 13.297], [2.037, 2.841, 12.354], [7.095, 1.657, 11.95], [3.114, 4.15, 12.269], [1.904, 8.478, 12.001], [5.206, 7.573, 15.843], [5.976, 7.088, 11.123], [7.138, 1.141, 13.523], [6.377, 3.159, 16.527], [10.099, 4.922, 9.966], [6.342, 1.71, 7.902], [2.511, 9.424, 8.725], [1.383, 8.343, 6.215], [4.321, 5.202, 14.797], [2.467, 2.821, 7.663], [5.47, 8.047, 7.595], [5.261, 2.635, 7.086], [7.95, 2.147, 14.446], [9.355, 0.16, 6.852], [1.267, 4.969, 6.866], [10.402, 2.577, 6.776], [9.43, 6.233, 9.252], [3.481, 10.419, 6.067], [10.253, 1.352, 9.026], [1.875, 10.41, 9.767], [5.288, 6.446, 9.79], [2.72, 5.62, 6.545], [3.897, 6.751, 15.361], [9.186, 3.982, 10.982], [6.015, 1.798, 9.457], [4.745, 7.938, 11.825], [4.175, 0.821, 13.035], [7.583, 8.795, 6.267], [6.082, 9.27, 6.732], [5.835, 2.034, 11.008], [3.39, 8.355, 12.716], [8.913, 7.688, 9.814], [2.229, 6.995, 5.782], [0.134, 0.103, 11.515], [9.071, 9.065, 6.923], [2.196, 9.582, 5.497], [8.468, 8.327, 15.438], [1.453, 8.596, 7.821], [3.56, 4.339, 5.879], [7.38, 7.654, 10.445], [3.37, 10.364, 7.707], [9.986, 8.17, 10.907], [4.518, 7.212, 8.604], [3.714, 2.834, 6.566], [7.8, 10.183, 13.57], [0.58, 5.371, 11.22], [8.575, 8.806, 13.895], [10.142, 4.464, 12.278], [3.684, 9.835, 13.248], [0.752, 0.953, 10.278], [5.448, 3.625, 11.147], [3.457, 1.497, 5.636], [0.252, 9.838, 23.477], [3.756, 2.064, 23.685], [0.418, 8.692, 19.392], [8.841, 3.554, 17.146], [0.669, 5.573, 19.737], [7.255, 0.592, 25.066], [5.392, 3.183, 21.954], [7.25, 9.837, 23.478], [3.307, 3.645, 19.5], [5.169, 6.143, 21.889], [1.948, 3.567, 21.735], [5.502, 6.998, 25.496], [0.328, 9.577, 21.327], [3.754, 0.59, 25.064], [7.082, 7.148, 16.292], [7.261, 9.237, 21.038], [6.896, 4.172, 18.32], [2.003, 8.429, 23.961], [9.004, 3.182, 23.981], [9.001, 4.556, 25.45], [2.004, 1.742, 25.501], [7.163, 5.681, 21.336], [5.503, 8.428, 23.961], [10.165, 4.704, 18.143], [1.893, 2.338, 20.114], [9.024, 2.156, 20.23], [2.972, 5.334, 18.222], [4.18, 4.444, 21.241], [3.852, 7.684, 21.291], [7.252, 5.848, 25.076], [3.752, 5.849, 25.075], [3.933, 9.138, 19.779], [9.002, 6.997, 25.496], [5.502, 9.803, 25.428], [5.476, 8.698, 21.875], [2.001, 4.556, 25.45], [5.504, 3.18, 23.982], [0.458, 0.979, 20.896], [0.363, 9.445, 16.731], [7.832, 7.677, 13.021], [0.252, 5.848, 25.074], [9.171, 3.126, 21.906], [3.751, 4.588, 23.496], [0.254, 0.592, 25.064], [9.101, 8.806, 21.845], [7.351, 2.193, 19.112], [7.108, 5.734, 15.01], [0.252, 4.59, 23.495], [5.503, 4.556, 25.45], [7.253, 4.59, 23.495], [1.985, 8.454, 21.802], [0.253, 2.066, 23.686], [9.006, 9.801, 25.429], [2.002, 6.998, 25.494], [5.88, 0.672, 21.156], [3.753, 7.312, 23.679], [0.252, 7.311, 23.678], [9.003, 8.427, 23.961], [9.058, 6.042, 21.964], [7.999, 0.763, 16.93], [2.005, 3.18, 23.981], [9.004, 1.74, 25.503], [7.253, 7.311, 23.678], [7.255, 2.066, 23.687], [8.612, 4.465, 19.82], [7.585, 5.952, 17.755], [10.34, 4.801, 21.354], [5.506, 1.741, 25.503], [2.004, 9.803, 25.43], [3.376, 6.274, 19.996], [4.822, 4.845, 17.534], [3.748, 9.837, 23.476], [7.494, 0.456, 18.52], [4.869, 4.42, 12.765], [5.825, 3.561, 13.78], [8.603, 0.154, 20.006], [7.942, 2.327, 16.18], [3.585, 2.781, 16.009], [6.354, 9.774, 19.186], [10.161, 8.407, 17.832], [0.114, 2.981, 19.36], [2.981, 0.08, 15.938], [10.333, 6.749, 17.348], [5.944, 4.695, 19.988], [7.718, 6.013, 13.437], [4.685, 0.248, 19.994], [0.671, 3.416, 13.005], [3.262, 0.954, 20.798], [5.512, 1.052, 13.929], [7.258, 7.39, 20.439], [2.381, 1.554, 16.453], [8.503, 8.734, 18.021], [3.251, 7.372, 13.986], [9.219, 5.193, 13.318], [4.77, 1.195, 18.605], [2.096, 1.404, 18.175], [4.924, 3.974, 16.015], [10.153, 8.916, 13.435], [0.923, 1.814, 15.679], [2.91, 6.591, 16.62]]}, "structure_after_r2SCAN": {"cell_angstrom": [10.5, 10.5, 31.0], "elements": "Si O O O O Si O Si O O O O O O O O Si O O O O Si Si O Si Si Si Si O O O O O O O O O Si O O O Si Si O O O Si O Si Si Si Si O O Si O O O O O O O Si Si O O Si Si O Si O O O O O O O Hf O O O O O O Hf Hf Hf Hf Hf Hf Hf O O Hf Hf Hf Hf Hf Hf Hf Hf Hf Hf O O O O O Hf O O O Hf O O Hf O O O O O O O O O O O O O Hf O O Hf O O O O O Hf O O O O O Al Tc O O Al O O Tc O O O O Al Tc O O O O Tc O O O O O Al O O O", "tags": "0000011001100101111111111000100010000001101111100111010010010100111111102211121211121211122221211111122122122111212211122212221222112222111221121111111111111111111111111111", "positions_angstrom": [[9.438, 1.567, 7.632], [3.667, 6.087, 7.792], [10.252, 8.343, 6.012], [7.912, 2.169, 7.785], [0.241, 3.894, 8.914], [0.285, 9.071, 11.961], [0.6, 4.904, 17.529], [0.986, 3.529, 7.54], [6.335, 0.138, 7.547], [6.193, 5.958, 12.223], [4.506, 1.263, 11.49], [3.45, 8.221, 9.315], [4.907, 9.695, 5.655], [1.551, 2.238, 10.92], [9.073, 8.654, 8.511], [2.812, 1.886, 13.322], [1.976, 2.896, 12.346], [7.005, 1.835, 12.014], [3.048, 4.191, 12.209], [1.846, 8.558, 11.89], [4.934, 7.622, 15.754], [5.963, 7.178, 11.091], [7.04, 1.279, 13.576], [5.84, 3.332, 16.433], [10.099, 4.928, 9.955], [6.342, 1.71, 7.902], [2.511, 9.424, 8.725], [1.383, 8.343, 6.215], [4.108, 5.253, 14.665], [2.467, 2.821, 7.663], [5.47, 8.047, 7.595], [5.261, 2.635, 7.086], [7.725, 2.292, 14.585], [9.355, 0.16, 6.852], [1.267, 4.969, 6.866], [10.402, 2.577, 6.776], [9.43, 6.233, 9.252], [3.481, 10.419, 6.067], [10.253, 1.352, 9.026], [1.881, 10.43, 9.761], [5.274, 6.455, 9.801], [2.72, 5.62, 6.545], [3.656, 6.8, 15.195], [9.168, 4.017, 10.977], [6.016, 1.83, 9.469], [4.742, 8.084, 11.736], [4.099, 0.891, 13.024], [7.583, 8.795, 6.267], [6.082, 9.27, 6.732], [5.787, 2.139, 11.003], [3.335, 8.451, 12.574], [8.905, 7.688, 9.797], [2.229, 6.995, 5.782], [0.083, 0.134, 11.486], [9.071, 9.065, 6.923], [2.196, 9.582, 5.497], [8.267, 8.503, 15.39], [1.453, 8.596, 7.821], [3.56, 4.339, 5.879], [7.363, 7.692, 10.392], [3.37, 10.364, 7.707], [9.935, 8.179, 10.917], [4.518, 7.212, 8.604], [3.714, 2.834, 6.566], [7.811, 10.373, 13.523], [0.566, 5.406, 11.207], [8.502, 8.954, 13.848], [10.099, 4.541, 12.268], [3.581, 9.906, 13.191], [0.748, 0.965, 10.268], [5.423, 3.745, 11.125], [3.457, 1.497, 5.636], [-0.649, 10.184, 23.406], [2.855, 2.41, 23.615], [-0.478, 9.172, 19.282], [8.229, 3.576, 17.454], [-0.578, 6.237, 19.812], [6.354, 0.937, 24.995], [4.568, 3.623, 21.861], [6.35, 10.183, 23.408], [2.495, 3.94, 19.387], [4.208, 6.482, 21.778], [1.121, 3.943, 21.654], [4.602, 7.344, 25.426], [-0.591, 9.942, 21.24], [2.853, 0.936, 24.994], [6.819, 7.331, 16.222], [6.362, 9.563, 21.033], [6.141, 4.372, 18.324], [1.102, 8.775, 23.891], [8.103, 3.528, 23.911], [8.1, 4.902, 25.38], [1.103, 2.087, 25.43], [6.212, 5.894, 21.338], [4.602, 8.774, 23.891], [9.252, 5.232, 18.182], [1.052, 2.681, 20.035], [8.202, 2.514, 20.098], [2.356, 5.596, 18.052], [3.241, 4.786, 21.168], [2.914, 8.02, 21.159], [6.351, 6.194, 25.005], [2.852, 6.194, 25.005], [3.016, 9.422, 19.648], [8.101, 7.343, 25.426], [4.601, 10.148, 25.358], [4.536, 9.026, 21.789], [1.1, 4.902, 25.38], [4.603, 3.526, 23.912], [-0.446, 1.35, 20.706], [-0.442, 10.036, 16.712], [7.755, 7.833, 12.964], [-0.648, 6.193, 25.004], [8.258, 3.367, 21.838], [2.85, 4.934, 23.426], [-0.647, 0.937, 24.994], [8.218, 9.111, 21.784], [6.4, 2.458, 19.109], [7.014, 5.924, 14.949], [-0.649, 4.935, 23.424], [4.602, 4.902, 25.379], [6.352, 4.936, 23.425], [1.069, 8.806, 21.715], [-0.648, 2.412, 23.615], [8.105, 10.147, 25.359], [1.101, 7.343, 25.424], [4.968, 1.015, 21.057], [2.852, 7.658, 23.609], [-0.649, 7.657, 23.607], [8.102, 8.773, 23.891], [8.103, 6.258, 21.989], [7.257, 0.916, 17.02], [1.104, 3.526, 23.911], [8.103, 2.086, 25.433], [6.352, 7.657, 23.608], [6.354, 2.412, 23.616], [7.626, 4.724, 19.868], [7.255, 6.044, 17.665], [9.471, 5.068, 21.316], [4.605, 2.086, 25.433], [1.103, 10.149, 25.359], [2.464, 6.591, 19.819], [4.244, 4.978, 17.449], [2.847, 10.182, 23.406], [6.593, 0.72, 18.562], [4.782, 4.553, 12.687], [5.608, 3.576, 13.707], [7.71, 0.47, 20.009], [7.415, 2.481, 16.295], [2.85, 3.067, 16.046], [5.468, 10.011, 19.18], [9.38, 8.85, 17.681], [-0.66, 3.654, 19.592], [2.315, 0.312, 16.029], [9.843, 7.244, 17.234], [5.037, 5.049, 19.867], [7.675, 6.168, 13.406], [3.767, 0.536, 19.921], [0.62, 3.49, 12.998], [2.334, 1.225, 20.735], [5.422, 1.054, 13.94], [6.398, 7.653, 20.502], [1.644, 1.797, 16.389], [7.663, 8.849, 17.864], [3.175, 7.381, 13.753], [9.163, 5.324, 13.261], [3.845, 1.459, 18.514], [1.098, 1.815, 18.056], [4.346, 4.044, 15.98], [10.093, 8.981, 13.423], [0.317, 2.028, 15.408], [2.533, 6.682, 16.326]]}, "run_times": ["melt and quench of 2 cells with the learned potential PET-MAD, 64 runs (172 atoms): 3,551 to 6,414 s each on 4 vCPUs (AMD EPYC, Intel Xeon).", "r²SCAN relaxation, 128 runs (172 atoms): 168 to 1,793 s each on 16 vCPUs (AMD EPYC, Intel Xeon).", "HSE06 single point, 2 runs (172 atoms): 1,101 to 1,253 s each on 16 vCPUs (AMD EPYC, Intel Xeon)."]}